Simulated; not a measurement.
{"subject": "A step of wet etching: the Ge–H bond of Ge(SiH₃)(OH)₂–H, attacked in water by HF₂⁻, with 3 further water molecules", "context": "The cluster is a free molecule that stands for one site of SiGe, with no lattice to hold it. The etchant is met in buffered and dilute HF. Clusters and etchants are crossed systematically, so this needn't be a workable etch, and one step's rate isn't a film's etch rate.", "cluster_smiles": "[OH][Ge:1]([OH])([SiH3])[H:2]", "etchant_smiles": "[F-:3].F", "numbered_atoms": "1 is the centre, 2 leaves it, and 3 or an atom like it attacks. Protons on N, O, S and halogens are free to move, so the names are of the starting forms.", "total_charge": -1, "method": {"search": "A learned potential (OrbMol-v2), with a correction for the solvent that we fitted to DFT, searched at random for the complexes, intermediates and saddles, with protons passing directly or by way of the other molecules. It kept only paths on which the named etchant breaks the named bond, though a water may bind the centre too, and which leave the cluster's other bonds whole. So an attack by another of the molecules, on another bond or on a capping group may be faster. Most of that search ran on a quicker network that we taught to copy the potential, which then refined the lowest. All structures are closed shells, so no path by way of radicals, or of the solid's own electrons and holes, was searched.", "structures_and_vibrations": "B3LYP-D4 in PySCF, in a C-PCM continuum of water with SMD's radii (but at least 2 Å for metals), then converged the lowest candidates, followed each saddle downhill to both its ends by relaxations in short steps, and gave the vibrations, by differences of its forces. Its basis is def2-SVP on H to F, and def2-TZVP on heavier atoms without the main groups' f functions, with diffuse functions on N, chalcogens and halogens. Every structure, vibration and energy here is from DFT or beyond. ", "energies": "Final energies are single points by PySCF, in the def2-TZVPD basis with density fitting, in SMD's continuum of water at 25 °C, with SMD18's radii for Br and I and at least 2 Å for each metal. Elements past Kr have def2's scalar-relativistic core potentials, and there is no other relativity, no spin–orbit coupling and no counterpoise correction. The second continuum is C-PCM, with 1.2 times the van der Waals radii (1.32 Å for H, and at least 2.4 Å for metals) and no surface tensions. The values in a vacuum are on the same structures. There most ions with two or more negative charges don't bind their last electrons, which only the basis holds in. CCSD(T) is a composite estimate of its basis limit in a vacuum, with ωB97M-V's solvation energy added: Hartree–Fock in quadruple zeta, MP2's correlation extrapolated from triple and quadruple zeta (both by PySCF), and Psi4's DLPNO-CCSD(T) less its local MP2 in triple zeta, with its normal cut-offs, but for a tight one on pairs and looser ones on triples. The bases are jun-cc-pV(n+d)Z for H, B to F and Al to Cl, cc-pwCVnZ for the d block, and aug-cc-pwCVnZ less its highest diffuse shell for the heavier p block, with core potentials from Cu on. The d block's outer cores and the heavier p block's d shells are correlated, and other cores are frozen. On 14 small reactions of ours, the local approximation was 0.014 eV (0.6% of their mean size) from canonical CCSD(T) on average, and at most 0.04 eV (3%), and bound every complex a little too weakly.", "charges_and_bond_orders": "Charges, Wiberg's bond orders (both in intrinsic atomic orbitals) and frontier levels are ωB97M-V's in SMD. Atoms are numbered by their lines in that point's own structure, and angles are in degrees.", "free_energies": "A free energy adds to each method's energy the zero-point and thermal terms of a rigid rotor and harmonic oscillator, with Grimme's free-rotor entropy for soft modes, at 1 mol/L. Each state is the lowest arrangement that was found for it, with no symmetry number or entropy of conformers, so values are for one bond. Changes of conformer and of hydrogen bonds, the moves of protons away from an intermediate's centre or within the reactants' and products' complexes, and a metal's uptake of water are all taken to be fast.", "barriers_and_rates": "The barrier is the largest rise in free energy along the path, from the separate reactants, their complex, or any intermediate that is reached before that rise's top. B3LYP-D4, with estimated thermal terms, judges which minima off the path are so reached. But where such a minimum seemed deep enough to raise the barrier, and its way in lay within about 30 kJ/mol of that top, ωB97M-V at 25 °C settles it for all methods. Every method's barrier is along the path that is lowest by ωB97M-V, which needn't be its own lowest. Rates are Eyring's, with no tunnelling or recrossing. The continuum is that of pure water at 25 °C at every temperature, which is a rough stand-in for a hot or concentrated bath, and its own entropy is counted in the energy. Bringing molecules together costs a gas's entropy here, so a barrier from the separate reactants probably grows too fast with temperature, by roughly 15 kJ/mol in 100 K, and these rates give no reliable activation energy."}, "known_errors": "These calculations missed their check against measurements, in every method. On 31 measured rates of molecules in water, ωB97M-V's barriers are 13 kJ/mol (17%) off on average, which is over a hundredfold in rate. It orders 49 of 53 clearly different pairs of molecules' rates rightly, but its differences are about as far off as the measured ones are large. Against 19 etch rates of Si, Ge and their compounds, each taken as one site's barrier, it's 27 kJ/mol (30%) off, and orders only 16 of 21 clear pairs rightly, so it doesn't predict selectivities. Its 22 activation energies are 30 kJ/mol (51%) too low on average. No molecule tested an oxidation, fluoride's attack on Si, or any bond of Si or Ge but Si–O, and nothing tested HfO₂, ZrO₂, a low-k film or any III–V compound but AlN. For bonds of Ge, ωB97M-V rightly makes SiGe slower than Si in TMAH, but with a barrier 40 kJ/mol (46%) too high. That of Ge in H₂O₂ is 57 (83%) too high, which wrongly makes it slower than Si there, though it really etches far faster. In our own tests, three new searches in place of the one, with an earlier and less thorough way of following them up, moved 102 barriers by 4 kJ/mol (6%) on average, 13 of them by over 10, and by at most 26. Converging and vibrating the structures again in a triple-zeta basis on every atom moved 21 smaller cases' barriers by 1.2 kJ/mol (1.4%) on average, and by at most 4. The forces leave out the grid's response. Adding it, on a finer grid, moved 34 structures' free energies by 0.3 kJ/mol on average (0.4% of a typical barrier), and by at most 3.", "separate_reactants": {"about": "The zero of every level is the cluster alone at 1 mol/L, and the etchant together with its waters at 1 mol/L, each in the continuum. The etchant's waters are arranged as in a further search, for forms with fewer hydrogen bonds, whose softer vibrations lower the free energy. ", "cluster": {"centre": "Ge2", "centre's_charge": 1.02, "centre's_neighbours": [{"atoms": "Ge2–H6", "group": "H, which leaves", "length_ang": 1.54, "bond_order": 0.91, "charge": -0.11}, {"atoms": "Ge2–O1", "group": "OH", "length_ang": 1.821, "bond_order": 0.75, "charge": -0.89, "hydrogen_bonds_accepted": 0, "angle_from_the_leaving_atom": 108}, {"atoms": "Ge2–O3", "group": "OH", "length_ang": 1.821, "bond_order": 0.75, "charge": -0.89, "hydrogen_bonds_accepted": 0, "angle_from_the_leaving_atom": 108}, {"atoms": "Ge2–Si4", "group": "SiH₃", "length_ang": 2.389, "bond_order": 0.96, "charge": 0.44, "angle_from_the_leaving_atom": 122}], "highest_filled_eV": -10.414, "lowest_empty_eV": 0.973}, "etchant_with_its_waters": {"molecules": "HF₂⁻ + 3 H₂O", "highest_filled_eV": -11.33, "imaginary_modes_counted_as_real_per_cm": ["52i"]}}, "mechanism": "associative: the centre takes a new group, and the bond breaks afterwards", "lowest_path_found": [{"point": "the reactants' complex", "molecules": "GeSiH₆O₂ + HF₂⁻ + 3 H₂O", "free_energy_at_25_C_kJ_per_mol": {"ωB97M-V": 28.5, "PBE0-D3(BJ)": 23.0, "r²SCAN-D4": 16.0, "LC-ωPBE-D3(BJ)": 33.4, "ωB97M-V in C-PCM": 20.8}, "energy_without_thermal_terms_by_ωB97M-V_kJ_per_mol": -50.3, "centre": "Ge2", "centre's_charge": 1.0, "centre's_neighbours": [{"atoms": "Ge2–H5", "group": "H, which leaves", "length_ang": 1.534, "bond_order": 0.93, "charge": -0.09}, {"atoms": "Ge2–O1", "group": "OH", "length_ang": 1.817, "bond_order": 0.75, "charge": -0.87, "hydrogen_bonds_accepted": 1, "angle_from_the_leaving_atom": 105}, {"atoms": "Ge2–O3", "group": "OH", "length_ang": 1.819, "bond_order": 0.74, "charge": -0.86, "hydrogen_bonds_accepted": 1, "angle_from_the_leaving_atom": 103}, {"atoms": "Ge2–Si4", "group": "SiH₃", "length_ang": 2.401, "bond_order": 0.94, "charge": 0.41, "angle_from_the_leaving_atom": 120}]}, {"point": "saddle 1", "what": "Between the two ends of its descents, Ge2–F6 forms and H16 moves from O9 to F7.", "unstable_mode_per_cm": "43i", "that_mode_mostly_changes": ["Ge2–F6"], "free_energy_at_25_C_kJ_per_mol": {"ωB97M-V": 61.9, "PBE0-D3(BJ)": 56.4, "r²SCAN-D4": 45.7, "LC-ωPBE-D3(BJ)": 64.1, "ωB97M-V in C-PCM": 54.1}, "energy_without_thermal_terms_by_ωB97M-V_kJ_per_mol": -13.7, "centre": "Ge2", "centre's_charge": 1.01, "centre's_neighbours": [{"atoms": "Ge2–H5", "group": "H, which leaves", "length_ang": 1.539, "bond_order": 0.9, "charge": -0.12}, {"atoms": "Ge2–O1", "group": "OH", "length_ang": 1.824, "bond_order": 0.75, "charge": -0.9, "hydrogen_bonds_accepted": 0, "angle_from_the_leaving_atom": 107}, {"atoms": "Ge2–O3", "group": "OH", "length_ang": 1.83, "bond_order": 0.7, "charge": -0.87, "hydrogen_bonds_accepted": 1, "angle_from_the_leaving_atom": 108}, {"atoms": "Ge2–Si4", "group": "SiH₃", "length_ang": 2.389, "bond_order": 0.95, "charge": 0.43, "angle_from_the_leaving_atom": 120}, {"atoms": "Ge2–F6", "group": "F", "length_ang": 2.852, "bond_order": 0.06, "charge": -0.7, "hydrogen_bonds_accepted": 2, "angle_from_the_leaving_atom": 85}], "other_changing_bonds": [{"atoms": "F7–H16", "length_ang": 1.277, "bond_order": 0.3}, {"atoms": "O9–H16", "length_ang": 1.104, "bond_order": 0.54}]}, {"point": "intermediate 1", "what": "an adduct", "molecules": "GeSiH₆O₂F⁻ + HF + 3 H₂O", "free_energy_at_25_C_kJ_per_mol": {"ωB97M-V": 44.7, "PBE0-D3(BJ)": 47.0, "r²SCAN-D4": 36.8, "LC-ωPBE-D3(BJ)": 52.1, "ωB97M-V in C-PCM": 36.0}, "energy_without_thermal_terms_by_ωB97M-V_kJ_per_mol": -30.0, "centre": "Ge2", "centre's_charge": 1.01, "centre's_neighbours": [{"atoms": "Ge2–H5", "group": "H, which leaves", "length_ang": 1.531, "bond_order": 0.91, "charge": -0.11}, {"atoms": "Ge2–O1", "group": "OH", "length_ang": 1.833, "bond_order": 0.71, "charge": -0.85, "hydrogen_bonds_accepted": 1, "angle_from_the_leaving_atom": 113}, {"atoms": "Ge2–O3", "group": "OH", "length_ang": 1.94, "bond_order": 0.54, "charge": -0.82, "hydrogen_bonds_accepted": 1, "angle_from_the_leaving_atom": 92}, {"atoms": "Ge2–Si4", "group": "SiH₃", "length_ang": 2.384, "bond_order": 0.94, "charge": 0.43, "angle_from_the_leaving_atom": 128}, {"atoms": "Ge2–F6", "group": "F", "length_ang": 2.152, "bond_order": 0.27, "charge": -0.66, "hydrogen_bonds_accepted": 2, "angle_from_the_leaving_atom": 85}]}, {"point": "saddle 2", "what": "Between the two ends of its descents, Ge2–H5 breaks and H16 moves from F7 to H5.", "unstable_mode_per_cm": "423i", "that_mode_mostly_changes": ["F7–H16", "H5–H16", "Ge2–H5"], "free_energy_at_25_C_kJ_per_mol": {"ωB97M-V": 117.6, "PBE0-D3(BJ)": 111.4, "r²SCAN-D4": 92.6, "LC-ωPBE-D3(BJ)": 127.8, "ωB97M-V in C-PCM": 109.1}, "energy_without_thermal_terms_by_ωB97M-V_kJ_per_mol": 45.4, "centre": "Ge2", "centre's_charge": 1.24, "centre's_neighbours": [{"atoms": "Ge2–H5", "group": "H₂, which leaves", "length_ang": 1.917, "bond_order": 0.35, "charge": -0.28}, {"atoms": "Ge2–O1", "group": "OH", "length_ang": 1.823, "bond_order": 0.71, "charge": -0.84, "hydrogen_bonds_accepted": 1, "angle_from_the_leaving_atom": 90}, {"atoms": "Ge2–O3", "group": "OH", "length_ang": 1.825, "bond_order": 0.7, "charge": -0.85, "hydrogen_bonds_accepted": 1, "angle_from_the_leaving_atom": 86}, {"atoms": "Ge2–Si4", "group": "SiH₃", "length_ang": 2.389, "bond_order": 0.91, "charge": 0.43, "angle_from_the_leaving_atom": 86}, {"atoms": "Ge2–F6", "group": "F", "length_ang": 1.857, "bond_order": 0.49, "charge": -0.65, "hydrogen_bonds_accepted": 0, "angle_from_the_leaving_atom": 175}], "other_changing_bonds": [{"atoms": "H5–H16", "length_ang": 1.024, "bond_order": 0.4}, {"atoms": "F7–H16", "length_ang": 1.138, "bond_order": 0.41}]}, {"point": "the products' complex", "molecules": "GeSiH₅O₂F₂⁻ + H₂ + 3 H₂O", "free_energy_at_25_C_kJ_per_mol": {"ωB97M-V": -12.8, "PBE0-D3(BJ)": 1.4, "r²SCAN-D4": -21.8, "LC-ωPBE-D3(BJ)": 2.4, "ωB97M-V in C-PCM": -21.3}, "energy_without_thermal_terms_by_ωB97M-V_kJ_per_mol": -76.4, "centre": "Ge2", "centre's_charge": 1.38, "centre's_neighbours": [{"atoms": "Ge2–H5", "group": "H₂, which leaves", "length_ang": 4.526, "bond_order": 0, "charge": 0.0}, {"atoms": "Ge2–O1", "group": "OH", "length_ang": 1.825, "bond_order": 0.7, "charge": -0.85, "hydrogen_bonds_accepted": 1}, {"atoms": "Ge2–O3", "group": "OH", "length_ang": 1.821, "bond_order": 0.7, "charge": -0.85, "hydrogen_bonds_accepted": 1}, {"atoms": "Ge2–Si4", "group": "SiH₃", "length_ang": 2.387, "bond_order": 0.91, "charge": 0.41}, {"atoms": "Ge2–F6", "group": "F", "length_ang": 1.889, "bond_order": 0.46, "charge": -0.67, "hydrogen_bonds_accepted": 0}, {"atoms": "Ge2–F7", "group": "F", "length_ang": 1.955, "bond_order": 0.39, "charge": -0.64, "hydrogen_bonds_accepted": 1}], "imaginary_modes_counted_as_real_per_cm": ["64i"]}], "barrier": {"at_25_C_kJ_per_mol": {"ωB97M-V": 117.6, "PBE0-D3(BJ)": 111.4, "r²SCAN-D4": 92.6, "LC-ωPBE-D3(BJ)": 127.8, "ωB97M-V in C-PCM": 109.1}, "range_over_the_methods_kJ_per_mol": 35.2, "that_range_as_percent_of_ωB97M-V's_barrier": 30, "by_ωB97M-V_it_runs": "from the separate reactants to saddle 2", "its_parts_by_ωB97M-V_kJ_per_mol": {"energy_in_a_vacuum": -14.3, "the_continuum": 59.6, "zero_point_energy": 8.0, "thermal_enthalpy": -6.8, "minus_T_times_entropy": 71.1}, "the_same_rise_by_the_structures'_B3LYP-D4_kJ_per_mol": 124.5}, "rates": [{"celsius": 25, "barrier_by_ωB97M-V_kJ_per_mol": 117.6, "log10_of_the_rate_per_second_with_1_mol_per_L_of_etchant": {"ωB97M-V": -7.8, "PBE0-D3(BJ)": -6.7, "r²SCAN-D4": -3.4, "LC-ωPBE-D3(BJ)": -9.6, "ωB97M-V in C-PCM": -6.3}, "log10_of_the_dilute_rate_constant_from_the_separate_reactants_by_ωB97M-V_L_per_mol_s": -7.8}, {"celsius": 80, "barrier_by_ωB97M-V_kJ_per_mol": 130.0, "log10_of_the_rate_per_second_with_1_mol_per_L_of_etchant": {"ωB97M-V": -6.4, "PBE0-D3(BJ)": -5.5, "r²SCAN-D4": -2.7, "LC-ωPBE-D3(BJ)": -7.9, "ωB97M-V in C-PCM": -5.1}}], "net_reaction": {"about": "That bond's reaction with the neutral reagent, between separate molecules in the continuum with no explicit water, each at 1 mol/L but for water, which is pure. Against eight measured equilibria, ωB97M-V's net reactions are 28 kJ/mol (109%) too favourable for the four in which HF replaces a borate's OH, and 6 (47%) off on average for the rest. Against the NBS tables (Wagman et al., J. Phys. Chem. Ref. Data 11, Suppl. 2, 1982), ωB97M-V in SMD hydrates a lone HF 14 kJ/mol (43%) too weakly, and a water 4 kJ/mol (16%) too strongly, which by itself makes the side with HF too high.", "smiles": "F + [OH][GeH]([OH])[SiH3] >> [H][H] + [OH][Ge]([OH])([F])[SiH3]", "free_energy_at_25_C_kJ_per_mol": {"ωB97M-V": -56.1, "PBE0-D3(BJ)": -49.0, "r²SCAN-D4": -65.3, "LC-ωPBE-D3(BJ)": -51.3, "CCSD(T)": -50.6, "ωB97M-V in C-PCM": -59.8}, "energy_without_thermal_terms_by_ωB97M-V_kJ_per_mol": -53.0}, "other_saddles_or_held_points": {"about": "These are the structures' own B3LYP-D4 energies, with no thermal terms, above the reactants' complex. None is on the paths above.", "list": [{"between": ["the reactants' complex", "the products' complex"], "is_a_saddle": true, "energy_kJ_per_mol": 115.8, "changing_bonds_ang": ["Ge–H 1.97", "Ge–F 1.90", "H–H 0.97", "F–H 1.21"]}]}, "starts_in_the_search": 9508, "series": ["Ge–H, with OH or SiH₃ on the centre, in which what changes is the number of SiH₃ groups on the centre", "Ge(SiH₃)–H, with H or OH on the centre, in which what changes is the number of OH groups on the centre", "Ge(SiH₃)(OH)₂–H with each etchant"], "structures_ang": {"the separate cluster": ["O 0.679 1.794 0.522", "Ge 0.283 0.341 -0.503", "O 1.785 -0.688 -0.559", "Si -1.330 -0.910 0.736", "H 1.128 2.487 0.011", "H -0.002 0.835 -1.933", "H 2.411 -0.379 -1.233", "H -2.564 -0.099 0.873", "H -1.626 -2.170 0.012", "H -0.765 -1.211 2.075"], "the reactants' complex": ["O 1.496 -0.688 -0.095", "Ge 0.373 -1.298 1.197", "O -1.302 -1.367 0.490", "Si 0.398 0.182 3.087", "H 0.741 -2.777 1.369", "F -0.733 1.941 -1.640", "F -2.269 1.079 -0.166", "O 1.439 2.047 -0.086", "O -1.468 -2.328 -2.125", "O 0.431 -0.317 -2.670", "H 1.575 0.300 -0.062", "H -1.673 -0.471 0.316", "H 1.802 0.484 3.460", "H -0.294 -0.477 4.223", "H -0.312 1.432 2.724", "H -1.559 1.493 -0.864", "H 0.659 2.107 -0.690", "H 2.165 2.476 -0.564", "H -1.471 -2.106 -1.167", "H -0.846 -1.657 -2.483", "H -0.026 0.517 -2.424", "H 0.874 -0.572 -1.830"], "saddle 1": ["O 3.111 1.039 -0.853", "Ge 1.327 1.142 -0.488", "O 1.201 0.119 1.023", "Si 0.848 3.433 -0.012", "H 0.588 0.417 -1.626", "F -1.214 1.214 0.805", "F -1.768 -2.397 1.889", "O 0.534 -2.541 0.537", "O -2.408 -0.786 0.259", "O -0.983 -2.015 -1.690", "H 3.351 0.187 -1.249", "H 0.305 0.342 1.357", "H 1.972 4.281 -0.490", "H 0.700 3.608 1.452", "H -0.393 3.844 -0.711", "H -2.146 -1.522 1.039", "H 0.877 -1.630 0.691", "H -0.275 -2.578 1.107", "H -1.989 -1.159 -0.564", "H -1.881 0.132 0.491", "H -1.403 -2.834 -1.992", "H -0.354 -2.294 -0.974"], "intermediate 1": ["O -0.069 0.003 1.120", "Ge 0.856 0.235 -0.445", "O 2.570 0.045 0.443", "Si 0.991 2.472 -1.255", "H 1.063 -1.067 -1.226", "F -1.051 0.306 -1.441", "F 3.145 -2.094 1.360", "O -2.022 -2.206 -1.171", "O -0.732 -2.641 1.332", "O -2.612 1.189 0.471", "H -0.951 0.427 1.070", "H 2.741 0.738 1.099", "H -0.180 3.231 -0.749", "H 2.237 3.141 -0.798", "H 0.967 2.457 -2.739", "H 2.893 -1.168 0.975", "H -1.694 -1.291 -1.321", "H -1.634 -2.450 -0.304", "H -0.476 -1.684 1.343", "H -1.330 -2.749 2.086", "H -2.564 2.156 0.518", "H -2.148 0.950 -0.370"], "saddle 2": ["O -0.041 -1.153 -0.735", "Ge 0.687 0.512 -0.871", "O -0.067 1.726 0.264", "Si 2.660 0.950 -2.146", "H 1.888 0.094 0.564", "F -0.583 0.945 -2.155", "F 1.291 -1.598 1.767", "O -1.060 -0.878 3.103", "O -2.481 0.724 1.272", "O -2.768 -1.313 -0.618", "H 0.303 -1.624 0.045", "H 0.454 1.790 1.080", "H 2.352 1.398 -3.526", "H 3.416 1.997 -1.417", "H 3.441 -0.310 -2.169", "H 1.630 -0.695 1.162", "H -1.569 -0.321 2.470", "H -0.244 -1.122 2.622", "H -1.681 1.155 0.896", "H -2.710 0.039 0.603", "H -3.133 -1.031 -1.470", "H -1.786 -1.285 -0.739"], "the products' complex": ["O -0.017 2.008 0.014", "Ge 1.228 0.689 -0.184", "O 0.630 -0.739 -1.142", "Si 3.340 0.720 0.931", "H -0.702 -3.392 0.145", "F 1.799 1.475 -1.804", "F 0.459 -0.125 1.419", "O -2.058 -0.969 1.684", "O -2.655 1.128 -0.086", "O -1.815 -0.200 -2.439", "H 0.104 2.658 -0.697", "H 0.306 -1.427 -0.537", "H 4.397 1.302 0.071", "H 3.199 1.524 2.169", "H 3.694 -0.677 1.285", "H -1.751 1.516 -0.035", "H -2.098 -1.825 1.231", "H -1.111 -0.699 1.614", "H -2.603 0.371 0.539", "H -1.187 -3.192 -0.408", "H -2.238 0.265 -1.683", "H -0.922 -0.410 -2.086"]}, "run_times": ["search by a learned potential (OrbMol-v2) plus a model of solvation, 2 runs (12 to 22 atoms): 333 to 994 s each on 16 vCPUs (AMD EPYC).", "convergence of saddles, with the descents to their ends, by B3LYP-D4 in C-PCM water, in PySCF, 3 runs (22 atoms): 494 to 510 s each on 8 vCPUs (Intel Xeon).", "relaxation of the lowest candidates by B3LYP-D4 in C-PCM water, in PySCF, 3 runs (22 atoms): 232 to 317 s each on 8 vCPUs (AMD EPYC, Intel Xeon).", "vibrations by B3LYP-D4 in C-PCM water, in PySCF, 5 runs (22 atoms): 419 to 527 s each on 16 vCPUs (AMD EPYC).", "def2-TZVPD single points in PySCF, in four functionals in SMD water, and in ωB97M-V also in C-PCM and a vacuum, 11 runs (2 to 22 atoms): 5 to 654 s each on 4 vCPUs (AMD EPYC, Intel Xeon).", "search by a learned potential (OrbMol-v2) plus a model of solvation, 4 runs (2 to 10 atoms): 11 to 291 s each on 4 vCPUs (AMD EPYC).", "relaxation of the lowest candidates by B3LYP-D4 in C-PCM water, in PySCF, 5 runs (2 to 12 atoms): 12 to 106 s each on 4 vCPUs (AMD EPYC, Intel Xeon).", "vibrations by B3LYP-D4 in C-PCM water, in PySCF, 5 runs (2 to 12 atoms): 4 to 189 s each on 4 vCPUs (AMD EPYC, Intel Xeon)."]}